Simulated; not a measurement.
{"formula": "KTaP2O6(P2O7)", "space_group": "P2_12_12_1", "property": "point defect", "of": {"defect": "Tm on K's site"}, "method": {"name": "r²SCAN supercell at one k-point, searched from several starting structures in PBEsol, corrected for its size, and set against HSE06's band edges, with the 4f electrons of Tm held in the core, as many as Tm³⁺ has", "program": "VASP 6.6.1, with our DFT code for the band edges and the permittivity, and pydefect 0.10.1 for the correction", "known_error": "This sort of defect wasn't checked systematically, but donors' levels deeper than 0.1 eV were 0.4 eV from measured ones on average, and anion vacancies' 0.6 eV; any level at which the 4f shell of Tm gains or loses an electron is missing, and so is any charge that needs one; formation energies were 0.5 eV off for Schottky and Frenkel pairs, nearly all in halides, and a like calculation of neutral oxygen vacancies was 0.8 eV off."}, "notes": ["Charges from +2 to 0 were calculated, in a supercell of 152 atoms whose images lie 11.0 Å apart. There, at one mean-value k-point, away from Γ, VASP relaxed ten defect structures with PBEsol, and then, with r²SCAN, the best at each charge that the defect held. A relaxation stops, often at its first step in the second functional, once it is predicted to gain under 4 meV more in the first or 8 meV in the second, and that gain is counted. One that runs out of steps may have up to 50 meV left. The size correction (after Kumagai and Oba) uses a static permittivity of 6.5 to 8.0 by axis.", "The 4f electrons of Tm are held in the core, so any band edge, level or trapping that they would bring is left out.", "Only the nearest neighbours are listed, so longer bonds may be left out. In such a compound of Ta, HSE06's gap may be too wide as well as too narrow, and the levels' depths err with it. The edges' error also passes into the formation energies of charged states, and of those with a shallow or localised carrier.", "The remaining notes are on the crystal's structure and ground state.", "In a wide-gap oxide of Ti, V, Nb, Ta, Mo or W, the gap in r²SCAN is typically 0 to 15% below the measured edge of absorption, by our tests.", "With spin–orbit coupling a gap in r²SCAN is usually too narrow, so it needn't be nearer the real one than the gap without."], "caution": "Some of these results are doubtful; see the notes after them.", "values": {"host_band_gap_eV": 5.43, "stable_charges": [2, 1, 0], "further_charges_may_be_stable": true, "transition_levels": [{"charges": "+2/+1", "above_valence_band_eV": 3.79, "below_conduction_band_eV": 1.65, "kind": "electron localised at the defect"}, {"charges": "+1/0", "above_valence_band_eV": null, "below_conduction_band_eV": null}], "formation_energy_with_fermi_level_at_valence_band_top_eV": {"+2": -6.63, "+1": -2.84, "0": null}, "formation_energy_with_fermi_level_in_mid_gap_eV": -1.19, "growth_for_these_energies": {"favours_the_defect": "most", "chemical_potentials_from_elements_at_0_K_eV": {"Tm": -7.91, "K": -3.06}, "in_equilibrium_with": ["elemental P", "solid TaO(PO₄) from the Materials Project", "solid TmP₃O₉ (structure by analogy)", "solid KTa(PO₄)₂ from the Materials Project"]}, "unpaired_electrons_outside_4f_shells": {"+2": 0, "+1": 1}, "capture_of_a_carrier": {"charge_before": 1, "captures": "hole", "zero_phonon_line_eV": 3.79, "relaxation_energy_eV": 0.99, "mean_phonon_energy_meV": 112, "huang_rhys_factor": 8.9, "classical_barrier_to_nonradiative_capture_eV": 1.98, "emission_peak_if_radiative_eV": 2.8, "emission_width_at_300_K_eV": 0.79}}, "structure": {"cell": {"a": 7.072, "b": 8.453, "c": 17.972}, "sites": [["K", "4a", 0.2402, 0.2006, 0.024], ["Ta", "4a", 0.2273, 0.7812, 0.7906], ["P", "4a", 0.0587, 0.7868, 0.073], ["P", "4a", 0.0803, 0.3921, 0.5729], ["P", "4a", 0.0992, 0.8418, 0.3207], ["P", "4a", 0.0984, 0.4005, 0.8344], ["O", "4a", 0.0083, 0.2688, 0.5119], ["O", "4a", 0.0052, 0.8328, 0.8542], ["O", "4a", 0.042, 0.557, 0.5543], ["O", "4a", 0.0523, 0.8414, 0.4], ["O", "4a", 0.0683, 0.3005, 0.2317], ["O", "4a", 0.0833, 0.8321, 0.7022], ["O", "4a", 0.0989, 0.399, 0.9158], ["O", "4a", 0.1168, 0.2394, 0.3828], ["O", "4a", 0.1346, 0.563, 0.7976], ["O", "4a", 0.15, 0.9361, 0.0919], ["O", "4a", 0.185, 0.9974, 0.2905], ["O", "4a", 0.1978, 0.6384, 0.0787], ["O", "4a", 0.2436, 0.7075, 0.2961]], "relaxed_in": "r²SCAN", "starting_structure": "a calculated one from the Materials Project"}, "ground_state": {"method": "r²SCAN", "program": "our DFT code", "energy_above_hull_meV_per_atom": 0, "magnetic_order": "none"}, "notes_on_the_results": {"notes": ["Aligned by the mean electrostatic potential, HSE06's valence-band top lies 0.82 eV below r²SCAN's, and its conduction-band bottom 0.31 eV above r²SCAN's, whose gap is 4.29 eV with the supercell's settings. These values leave out spin–orbit coupling, which narrows the ground state's gap by 0.11 eV. Unless it is said below, a deep level stays put while those edges move, so its depth changes by that edge's shift.", "At the level (+2/+1) the electron is localised on a single Ta (one with 6 O neighbours). Its energy is taken from the orbital that it fills, in the distorted cell with that orbital empty, since r²SCAN would spread it out, and moves with the conduction-band bottom from r²SCAN to HSE06. The level (+1/0) isn't given: a further electron may well be held like the one before it, but this method can't show how deeply. It isn't known whether the defect can turn negative.", "At a charge of +2, it has 7 O at 2.24 to 2.40 Å, where K had 7 O at 2.62 to 2.88 Å. At a charge of +1 the defect has the localised electron. 81% of its orbital is on one Ta. The Ta's 6 bonds to O, of 1.92 to 2.03 Å, lengthen by between 0.04 and 0.08 Å.", "At a charge of +1 the defect can capture a hole from the valence-band top, which frees 3.79 eV. The atoms then move, by 2.2 amu^½ Å in mass-weighted distance, and give 0.99 eV to phonons, so the emission peaks at 2.80 eV. Of that relaxation, 0.29 eV is the correction for the cell's size, mostly for the ions' polarisation beyond it. The motion and its forces are only those within the cell. By the forces that set off that motion, the phonons' mean energy is 112 meV, and so the Huang–Rhys factor is 8.9. That makes the band 0.78 eV wide at half its height in the cold, and 0.79 eV at 300 K. The two states' parabolas cross 2.0 eV up, which is the classical barrier to capture without light. Any error in HSE06's gap passes into these energies. Stiff modes rule the phonons' mean energy, so the Huang–Rhys factor is a lower bound. This isn't the light of a transition within Tm's own d or f shells, which wasn't calculated. The hole is taken from its band's edge, though by this method it first traps itself in this crystal, by 1.39 eV, which would lower the zero-phonon line by as much. In our tests in GaN, this method's emission peaks were 0.15 to 0.9 eV too low.", "By this method an electron also traps itself in the perfect crystal, by 0.95 eV, so no more than the rest of its depth binds it to the defect.", "These numbers aren't settled, and are only for information. With the Fermi level at the valence-band top, the formation energy came out at 2.34 eV or less at a charge of 0. A bound isn't a run's energy, but that of the next charge with a weakly bound carrier added.", "O₂ is taken as no richer than at 1000 K and 1 bar, and all else is at 0 K. With the Fermi level less than 3.31 eV above the valence-band top its energy is below zero, so it would form until it had pushed the Fermi level back.", "The remaining notes are on the crystal's structure and ground state.", "The ground state's band edges weren't searched for again with spin–orbit coupling, so its gap with that may be too wide."]}, "run_times": {"this_property": ["Our DFT code, HSE06 single point with band energies (76 atoms, 9 k-points, bands at 1 k-point): 7.1 min on 32 vCPUs (AMD EPYC).", "Our DFT code, r²SCAN single point with band energies (76 atoms, 16 k-points, bands at 4 k-points): 94 s on 16 vCPUs (Intel Xeon).", "Our DFT code, r²SCAN DFPT Γ-point phonons, permittivity and Born charges with their ground state (76 atoms, 8 k-points, further k-points of its own for the field's response): 23 min on 16 vCPUs (Intel Xeon).", "pydefect, finite-size charge corrections, 14 runs: 2 to 3 s each on 4 vCPUs (Intel Xeon), summing to 34 s.", "Its runs, timed or not, include those on the perfect crystal, and any on an element, but not those behind its hull of competing phases."]}}